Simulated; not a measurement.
{"formula": "Y2Sc6Zr", "space_group": "P6/mmm", "property": "plasma frequency and Fermi velocity", "method": {"name": "r²SCAN", "program": "The DFT code and BoltzTraP2 26.3.1", "known_error": "In our tests on 28 metals, its plasma frequencies missed the measured ones by 13% in the median and were mostly too high, most of all in the magnets Fe and FeSn, at 1.7 and 2.6 times the measured."}, "notes": ["BoltzTraP2 interpolated the bands from 1400 irreducible k-points. The sums over the Fermi surface are at 300 K, without spin–orbit coupling, averaged over magnetic domains. The plasma frequency is Drude's, unscreened. All electrons are taken to have one mean free path λ, which isn't calculated. Correlations that make electrons heavier are left out.", "These are the figures of the magnetic order that is given, and can change much with that order."], "caution": "The crystal's structure or ground state is in some doubt; see the notes after the results.", "values": {"plasma_frequency_eV": 2.1, "rms_fermi_velocity_1e5_m_per_s": 1.9, "resistivity_times_mean_free_path_1e-16_ohm_m2": 22.6, "lowest_plasma_frequency_eV": 1.31, "highest_plasma_frequency_eV": 3.14, "resistivity_times_mean_free_path_along_best_axis_1e-16_ohm_m2": 10.7, "resistivity_times_mean_free_path_along_worst_axis_1e-16_ohm_m2": 50.6}, "structure": {"cell": {"a": 9.14, "c": 3.25}, "sites": [["Y", "2c", "1/3", "2/3", 0], ["Sc", "6k", 0.3241, 0, 0.5], ["Zr", "1a", 0, 0, 0]], "relaxed_in": "r²SCAN", "starting_structure": "a calculated one from the Alexandria database"}, "ground_state": {"method": "r²SCAN", "program": "dft", "energy_above_hull_meV_per_atom": 91, "magnetic_order": "antiferromagnetic", "kind_of_order_is_decided_in_this_method": false}, "notes_on_the_results": {"notes": ["The plasma frequency is 1.31 eV in the ab plane and 3.14 along c, with a root mean square of 2.10. On their own k-mesh, these sums have 1.23 states per eV and atom at the Fermi level.", "The resistivity times λ is 50.6 × 10⁻¹⁶ Ω m² in the ab plane and 10.7 along c, with a harmonic mean of 22.6.", "The remaining notes are on the crystal's structure and ground state.", "The magnetic order is undecided, since the lowest states are too close to rank with confidence. DFT often gives a metal weak moments that the real one lacks, so this one's may not be real.", "In its magnetic order, a distortion strains the crystal by up to 0.7%, which is averaged out in the structure that is given."]}, "run_times": {"this_property": ["r²SCAN single point with band energies, 12 runs (18 atoms, 270 k-points, spin-polarised): from 2.2 min to 5.9 min (both of those: bands at 320 k-points) on 16 vCPUs, summing to 43 min.", "BoltzTraP2, band interpolation and Boltzmann transport, 5 runs (18 atoms, 36 bands): from 4 s (46 irreducible k-points) to 21 s (1,400 irreducible k-points) on 4 vCPUs (AMD EPYC), summing to 47 s.", "Together these used 11 vCPU-hours."]}}